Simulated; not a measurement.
{"material": "amorphous SiO₂/largely crystalline HfO₂ with an oxide layer of 75% Gd and 25% V", "family": "dipole layers between amorphous silica and largely crystalline hafnia", "design": {"dopant": "V", "codopant": "Gd", "share": 75}, "added_cations_1e14_per_cm2": {"Gd": 5.44, "V": 1.81}, "method": "Learned potentials made this structure. NEP89 quenched the two films, and PET-MAD relaxed them, and then, with every mass set to 25 u, melted the middle of the stack at 5000 K, held it at 3200 K for 4.5 ps, cooled it to 1400 K in 9 ps and then to 100 K, and relaxed it. r²SCAN in VASP at 420 eV (PAW, Γ point, dipole correction) then relaxed it for up to 12 steps, towards 0.12 eV/Å. Atoms tagged 0 stayed where the potentials put them, and those tagged 2 moved as one body. A threshold shift is the vacuum step of a blank, which is the same stack with a layer of HfO₂, less this stack's. The learned potential is poor for open 4f shells, so it melted Y in place of Gd, and only the DFT relaxation tells the two apart. There Gd is trivalent, with its 4f electrons held in the core, so their levels are left out of the gap. Our DFT code has no PAW file of Eu, Gd or Yb with 4f in the core, so VASP calculated these cells. The undoped ones are our DFT code's.", "check_against_measurements": "This method missed its check: for six elements, differences between mean shifts were 0.32 V off, where 0.25 was allowed and predicting no change gives 0.44. That supports a large change's direction, and not its size. The other quantities are unchecked. Measured with Gd alone, in other stacks: about −0.35 V from a cap of unknown dose, though +0.11 V without the gate's silicon overlayer (Caraveo-Frescas et al., Applied Physics Letters, 2012). No measured shift was compared for V.", "limits": "There is no silicon channel, gate metal or fixed charge, and the layer was put at the interface by hand. The potentials have no explicit long-range electrostatics. PET-MAD's energies favour large dipoles more than r²SCAN's do, so it probably exaggerates differences between layers. The slab's free faces can set its gap. The melt's height is fixed by an assumed volume for each oxide, which the added thickness mostly repeats.", "note": "This is one small glass. Its step scatters from glass to glass by 0.6 to 1.2 V, depending on the layer, so only the mean of many is a prediction. A state's shares are of its weight inside VASP's PAW spheres, and another division would give other shares.", "zero_of_the_shifts": "The blank only adds HfO₂ to HfO₂, which should shift nothing, yet its vacuum step lies 0.26 ± 0.05 V from that of the stack with no layer, for an unknown cause. So the zero of these shifts is unsure by about that much, and those from the blank were mostly more negative than the measured ones.", "threshold_shift_of_all_cells_V": {"mean": -0.349, "standard_error": 0.066, "cells": 128, "mean_from_the_stack_with_no_layer": -0.084}, "r2SCAN": {"vacuum_step_hafnia_less_silica_eV": -1.526, "slab_gap_eV": 2.814, "highest_filled_state_shares": {"O": 0.92, "Si": 0.0, "Hf": 0.06, "V": 0.0, "Gd": 0.02}, "lowest_empty_state_shares": {"O": 0.18, "Si": 0.0, "Hf": 0.04, "V": 0.77, "Gd": 0.01}, "threshold_shift_V": 0.236, "largest_force_left_eV_per_angstrom": 1.136, "dopants": {"Gd": {"effective_coordination_number": 5.99, "oxygen_bond_angstrom": 2.304, "share_of_its_oxygens_on_Si": 0.34, "share_of_its_oxygens_on_Hf": 0.62}, "V": {"effective_coordination_number": 3.86, "oxygen_bond_angstrom": 1.722, "share_of_its_oxygens_on_Si": 0.12, "share_of_its_oxygens_on_Hf": 0.5}}, "Si_O_Si_bridges": 42, "oxygens_on_one_Si": 12, "O_O_bonds": 0}, "structure_from_the_learned_potentials": {"cell_angstrom": [10.5, 10.5, 30.0], "elements": "O Si O Si O O O Si Si Si Si O O O O O O O Si O O O O O O O O Si Si O O O Si Si Si Si O O O O O Si O Si Si O O Si O O O Si Si Si O O Si O O O O O O O O O O Si Si O O Si O O O Hf Hf O O O O Hf Hf O O Hf O O O Hf Hf O Hf O O O O O O Hf Hf Hf O Hf Hf O O O O O O O O O Hf Hf Hf O O O O Hf Hf O O O Hf O O Hf O Hf Hf O Hf O O O O Hf O O O O O V Gd Gd Gd O O O O Gd O O O Gd V O O Gd O O O O", "tags": "0001110010001000011100110010001011000011000011100001111111001111101111101221112211222212211111211122221112111111111222212222221111212121221222221111111111111111111111", "positions_angstrom": [[5.39, 8.342, 6.067], [2.246, 3.444, 6.151], [2.34, 6.485, 8.135], [3.692, 7.736, 11.357], [6.739, 5.335, 11.387], [5.002, 2.595, 10.866], [1.194, 2.421, 5.434], [0.856, 8.887, 6.65], [7.743, 4.458, 10.388], [4.861, 2.137, 6.766], [2.404, 6.354, 6.506], [0.125, 1.775, 7.759], [8.377, 5.524, 13.62], [1.341, 10.381, 6.212], [5.27, 7.155, 8.383], [6.27, 3.005, 6.778], [5.158, 4.375, 8.626], [3.062, 3.965, 10.005], [0.315, 0.624, 10.98], [6.787, 6.062, 18.804], [3.773, 2.955, 5.859], [7.704, 4.504, 8.661], [7.955, 10.408, 15.293], [3.655, 6.11, 11.57], [3.962, 6.274, 6.137], [1.108, 8.76, 8.247], [2.506, 8.063, 10.311], [6.443, 4.4, 7.63], [5.823, 9.786, 6.681], [7.312, 9.922, 6.092], [7.494, 0.191, 10.57], [1.628, 7.661, 5.911], [4.587, 2.527, 12.494], [7.977, 1.478, 11.503], [0.986, 2.712, 8.739], [5.941, 8.342, 9.238], [6.418, 5.698, 6.638], [5.719, 9.681, 8.31], [9.978, 9.794, 10.37], [7.238, 7.769, 12.525], [4.353, 1.982, 8.317], [0.433, 1.247, 6.255], [5.031, 0.62, 6.207], [8.786, 10.09, 6.645], [7.092, 6.195, 12.778], [5.127, 8.332, 10.656], [3.748, 8.653, 12.669], [1.553, 7.498, 9.149], [9.752, 8.802, 6.382], [9.444, 0.815, 5.793], [1.853, 4.984, 5.816], [2.842, 4.681, 11.466], [0.123, 5.165, 10.391], [4.053, 5.42, 17.209], [8.856, 0.575, 20.183], [1.228, 0.118, 12.166], [5.842, 7.049, 15.246], [4.335, 0.934, 12.815], [0.121, 3.906, 9.386], [8.699, 10.322, 8.26], [7.559, 8.343, 9.561], [5.569, 3.065, 13.647], [9.118, 5.131, 10.912], [0.327, 6.631, 9.726], [1.21, 1.594, 9.955], [2.088, 3.343, 7.75], [1.249, 4.994, 11.552], [8.488, 9.712, 9.716], [4.398, 3.182, 9.466], [7.602, 2.903, 10.816], [9.587, 1.535, 11.556], [5.295, 6.881, 6.781], [3.639, 7.545, 20.646], [7.773, 0.641, 24.562], [7.444, 9.391, 22.749], [2.052, 0.648, 19.16], [3.834, 2.485, 16.518], [0.821, 7.531, 20.939], [10.213, 0.646, 24.512], [4.916, 9.398, 22.553], [2.508, 9.08, 15.511], [9.979, 2.322, 20.444], [1.082, 4.141, 23.038], [2.522, 4.14, 24.564], [4.963, 7.646, 24.511], [8.918, 5.892, 24.138], [6.241, 2.208, 18.902], [7.772, 4.141, 24.566], [2.195, 2.391, 22.75], [7.073, 0.452, 19.095], [9.854, 5.66, 20.279], [7.174, 6.989, 16.193], [4.722, 9.262, 20.485], [1.02, 5.804, 18.91], [2.523, 0.64, 24.564], [3.242, 2.072, 18.368], [0.018, 0.009, 16.276], [5.101, 4.171, 17.157], [7.445, 2.393, 22.751], [3.667, 5.891, 24.139], [3.668, 9.39, 24.138], [6.332, 4.143, 23.039], [8.276, 1.473, 17.421], [5.389, 5.994, 20.291], [10.018, 9.192, 20.427], [2.195, 9.391, 22.75], [0.856, 0.739, 20.888], [3.624, 4.515, 20.569], [6.157, 4.229, 20.87], [0.829, 4.322, 20.954], [2.798, 9.634, 18.053], [3.487, 0.41, 20.471], [6.138, 0.416, 20.89], [8.8, 3.907, 20.224], [8.391, 7.2, 17.74], [1.081, 0.642, 23.038], [8.918, 2.392, 24.14], [10.213, 4.147, 24.508], [10.167, 2.398, 22.554], [6.177, 7.754, 20.946], [7.773, 7.641, 24.563], [1.082, 7.642, 23.036], [8.918, 9.391, 24.138], [2.522, 7.64, 24.562], [10.166, 9.401, 22.552], [10.166, 5.9, 22.553], [2.412, 6.004, 20.358], [2.631, 4.583, 16.874], [3.911, 6.123, 18.662], [0.66, 4.352, 17.547], [2.195, 5.89, 22.749], [1.117, 8.988, 16.91], [6.332, 7.642, 23.038], [0.493, 9.7, 18.834], [6.332, 0.641, 23.037], [7.214, 0.986, 12.848], [7.445, 5.891, 22.752], [10.214, 7.646, 24.509], [0.489, 2.603, 18.671], [3.668, 2.39, 24.14], [4.917, 2.397, 22.555], [4.962, 4.146, 24.511], [4.963, 0.643, 24.51], [4.916, 5.9, 22.554], [5.904, 6.095, 13.94], [8.821, 0.035, 16.672], [5.956, 9.472, 12.684], [6.945, 1.973, 14.814], [7.266, 4.022, 18.216], [10.181, 7.627, 16.922], [3.292, 3.574, 12.558], [7.645, 3.946, 15.942], [8.187, 9.386, 17.89], [4.629, 2.543, 20.36], [8.93, 2.884, 14.029], [9.26, 5.277, 18.138], [5.581, 9.602, 18.65], [2.583, 10.479, 13.712], [8.884, 4.317, 14.803], [5.571, 8.631, 14.893], [9.0, 7.556, 19.801], [4.493, 9.571, 16.61], [10.364, 4.483, 15.749], [2.633, 1.585, 15.368], [4.526, 6.614, 16.184], [5.273, 1.13, 16.216]]}, "structure_after_r2SCAN": {"cell_angstrom": [10.5, 10.5, 30.0], "elements": "O Si O Si O O O Si Si Si Si O O O O O O O Si O O O O O O O O Si Si O O O Si Si Si Si O O O O O Si O Si Si O O Si O O O Si Si Si O O Si O O O O O O O O O O Si Si O O Si O O O Hf Hf O O O O Hf Hf O O Hf O O O Hf Hf O Hf O O O O O O Hf Hf Hf O Hf Hf O O O O O O O O O Hf Hf Hf O O O O Hf Hf O O O Hf O O Hf O Hf Hf O Hf O O O O Hf O O O O O V Gd Gd Gd O O O O Gd O O O Gd V O O Gd O O O O", "tags": "0001110010001000011100110010001011000011000011100001111111001111101111101221112211222212211111211122221112111111111222212222221111212121221222221111111111111111111111", "positions_angstrom": [[5.39, 8.342, 6.067], [2.246, 3.444, 6.151], [2.34, 6.485, 8.135], [3.698, 7.718, 11.333], [6.784, 5.573, 11.207], [4.996, 2.698, 10.933], [1.194, 2.421, 5.434], [0.856, 8.887, 6.65], [7.751, 4.563, 10.327], [4.861, 2.137, 6.766], [2.404, 6.354, 6.506], [0.125, 1.775, 7.759], [8.514, 5.928, 13.36], [1.341, 10.381, 6.212], [5.27, 7.155, 8.383], [6.27, 3.005, 6.778], [5.158, 4.375, 8.626], [3.043, 3.951, 10.003], [0.255, 0.66, 10.929], [6.902, 6.597, 18.38], [3.773, 2.955, 5.859], [7.704, 4.504, 8.661], [8.314, 10.557, 14.813], [3.68, 6.096, 11.533], [3.962, 6.274, 6.137], [1.108, 8.76, 8.247], [2.49, 8.052, 10.319], [6.443, 4.4, 7.63], [5.823, 9.786, 6.681], [7.312, 9.922, 6.092], [7.442, 0.246, 10.517], [1.628, 7.661, 5.911], [4.499, 2.538, 12.535], [7.92, 1.604, 11.363], [0.986, 2.712, 8.739], [5.941, 8.342, 9.238], [6.418, 5.698, 6.638], [5.719, 9.681, 8.31], [9.933, 9.801, 10.377], [7.401, 8.093, 12.22], [4.353, 1.982, 8.317], [0.433, 1.247, 6.255], [5.031, 0.62, 6.207], [8.786, 10.09, 6.645], [7.225, 6.537, 12.499], [5.107, 8.341, 10.628], [3.734, 8.648, 12.617], [1.553, 7.498, 9.149], [9.752, 8.802, 6.382], [9.444, 0.815, 5.793], [1.853, 4.984, 5.816], [2.827, 4.699, 11.448], [0.131, 5.179, 10.368], [4.173, 5.715, 16.838], [8.981, 0.997, 19.708], [1.088, 0.186, 12.172], [5.951, 7.366, 14.92], [4.231, 0.946, 12.678], [0.121, 3.906, 9.386], [8.699, 10.322, 8.26], [7.556, 8.348, 9.522], [5.271, 2.98, 13.933], [9.137, 5.148, 10.897], [0.308, 6.639, 9.689], [1.22, 1.589, 9.94], [2.088, 3.343, 7.75], [1.246, 5.038, 11.538], [8.457, 9.718, 9.711], [4.398, 3.189, 9.476], [7.521, 3.025, 10.735], [9.521, 1.621, 11.388], [5.295, 6.881, 6.781], [3.802, 7.986, 20.215], [7.958, 1.144, 24.05], [7.63, 9.894, 22.237], [2.236, 1.082, 18.7], [4.226, 2.71, 16.003], [0.998, 8.047, 20.435], [10.399, 1.149, 23.999], [5.102, 9.9, 22.041], [2.686, 8.926, 15.386], [10.076, 2.701, 19.959], [1.268, 4.644, 22.526], [2.707, 4.642, 24.052], [5.149, 8.148, 23.999], [9.104, 6.394, 23.626], [6.586, 2.613, 18.474], [7.958, 4.644, 24.054], [2.381, 2.894, 22.238], [7.223, 0.809, 18.585], [10.053, 6.149, 19.825], [7.324, 7.298, 15.783], [4.804, 9.736, 20.02], [1.208, 6.345, 18.382], [2.708, 1.143, 24.052], [3.453, 2.459, 17.886], [0.404, 0.143, 15.756], [5.238, 4.483, 16.91], [7.63, 2.895, 22.239], [3.853, 6.393, 23.627], [3.854, 9.892, 23.626], [6.518, 4.645, 22.527], [8.63, 1.686, 16.81], [5.507, 6.5, 19.855], [10.155, 9.641, 19.971], [2.38, 9.894, 22.237], [1.008, 1.231, 20.4], [3.817, 4.99, 20.138], [6.364, 4.736, 20.331], [1.082, 4.912, 20.458], [2.957, 9.915, 17.889], [3.622, 0.918, 20.057], [6.293, 0.858, 20.379], [9.037, 4.39, 19.854], [8.444, 7.625, 17.365], [1.267, 1.144, 22.526], [9.104, 2.894, 23.627], [10.399, 4.649, 23.996], [10.353, 2.901, 22.042], [6.314, 8.254, 20.47], [7.959, 8.144, 24.051], [1.268, 8.144, 22.524], [9.104, 9.894, 23.626], [2.708, 8.142, 24.05], [10.352, 9.903, 22.04], [10.352, 6.403, 22.04], [2.577, 6.449, 19.873], [2.763, 4.92, 16.458], [4.022, 6.547, 18.223], [0.825, 4.794, 17.144], [2.38, 6.392, 22.237], [1.308, 9.126, 16.713], [6.518, 8.144, 22.526], [0.565, 10.213, 18.366], [6.517, 1.143, 22.525], [7.092, 1.266, 12.7], [7.631, 6.393, 22.24], [10.399, 8.149, 23.997], [0.616, 3.072, 18.235], [3.853, 2.893, 23.628], [5.103, 2.9, 22.043], [5.148, 4.648, 23.999], [5.149, 1.145, 23.998], [5.102, 6.402, 22.042], [5.993, 6.435, 13.589], [9.19, 0.177, 16.203], [5.957, 9.716, 12.478], [7.306, 2.174, 14.716], [7.443, 4.524, 17.944], [10.197, 8.035, 16.511], [3.24, 3.622, 12.585], [7.843, 4.287, 15.627], [8.287, 9.722, 17.479], [4.821, 2.997, 19.813], [9.064, 3.255, 13.626], [9.429, 5.742, 17.748], [5.72, 9.971, 18.246], [2.527, 10.304, 13.615], [9.059, 4.682, 14.465], [5.688, 8.958, 14.613], [9.145, 7.998, 19.409], [4.569, 9.985, 16.309], [10.584, 4.836, 15.326], [3.144, 1.15, 15.42], [4.666, 6.836, 15.774], [5.718, 1.466, 16.167]]}, "run_times": ["melt and quench of 2 cells with the learned potential PET-MAD, 64 runs (166 atoms): 2,123 to 7,068 s each on 4 vCPUs (AMD EPYC, Intel Xeon).", "r²SCAN relaxation in VASP, 128 runs (166 atoms): 1,186 to 7,533 s each on 16 vCPUs (AMD EPYC, Intel Xeon).", "HSE06 single point in VASP, 4 runs (166 atoms): 1,596 to 2,105 s each on 16 vCPUs (AMD EPYC)."]}